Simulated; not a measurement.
{"series": "Core levels of the products of the adsorption of Zr(NMe2)4 on β-Si₃N₄(0001)", "what_changes": "how the surface is ended", "about": "These values are gathered from the members' own records, and the series may have further members that aren't given here. A pair of members is compared in the methods that have both. The methods disagree on it if two put it in opposite orders, each by more than any stated margin, and it's otherwise too close to tell if one is within that margin. Signs are counted likewise. A percentage is null where the mean size is within the margin. Agreement between methods doesn't show that they're right.", "quantities": [{"quantity": "Zr 3d5/2 binding energy from the clean face's vacuum level, in eV", "methods_and_checks": ["Plane-wave PAW DFT in VASP 6.6.1, as the difference of total energies with and without a core hole, corrected on a surface for the hole's periodic images. Each functional takes the same structure, which r²SCAN+rVV10 in our DFT code relaxed, mostly from a learned potential's proposal. Each element's binding energies are tied to one measured line, so the functionals' agreement on their size shows little, and it's their changes between members that test them. The runs have a frozen core, and on our test molecules r²SCAN's 2p shifts of Al, Si, P and S were on average 6 to 7% larger than all-electron PySCF's, by up to 0.6 eV, and some metals' were off by as large a share or more. A small shift whose initial- and final-state parts nearly cancel can be off by a larger one. A member with unlike atoms of an element gives the sort that its note names. Unless the quantity names an element, that atom can be of another element from one member to the next, as the one that binds comes first. Outside metals each face has its own zero, its vacuum level, so a change of binding energy between faces includes that of their potentials, and spectra wouldn't show it as it stands. Members can differ in their site and coverage, and their own records have the known errors."], "members": [{"member": "β-Si₃N₄(0001) with 6.0 F and 6.0 NH per nm²", "note": "3d5/2 of Zr in C6H18N3Zr, bonded to 3 N, and to F of the surface; its sort is unchecked against measurements", "r²SCAN": 186.03, "HSE06": 186.05, "PBEsol": 185.71}, {"member": "β-Si₃N₄(0001) with 6.0 OH and 6.0 NH per nm²", "note": "3d5/2 of Zr in C8H25N4Zr, bonded to 4 N, and to O of the surface; its sort is unchecked against measurements", "r²SCAN": 186.33, "HSE06": 186.35, "PBEsol": 185.99}], "agreement": {"margin": 0.1, "all methods": {"on_each_member's_sign": {"agree": 2, "disagree": 0}, "on_each_pair's_order": {"agree": 1, "disagree": 0}}, "HSE06 against r²SCAN": {"on_each_member's_sign": {"agree": 2, "disagree": 0}, "on_each_pair's_order": {"agree": 1, "disagree": 0}, "mean_difference": 0.02, "mean_absolute_difference_as_percent_of_the_mean_size": 0.0, "mean_absolute_difference_in_changes_between_members_as_percent_of_their_mean_size": 0.0}, "PBEsol against r²SCAN": {"on_each_member's_sign": {"agree": 2, "disagree": 0}, "on_each_pair's_order": {"agree": 1, "disagree": 0}, "mean_difference": -0.33, "mean_absolute_difference_as_percent_of_the_mean_size": 0.2, "mean_absolute_difference_in_changes_between_members_as_percent_of_their_mean_size": 6.7}}}, {"quantity": "shift from free Zr(NMe2)4's Zr bonded to 4 N, in eV", "methods_and_checks": ["Plane-wave PAW DFT in VASP 6.6.1, as the difference of total energies with and without a core hole, corrected on a surface for the hole's periodic images. Each functional takes the same structure, which r²SCAN+rVV10 in our DFT code relaxed, mostly from a learned potential's proposal. Each element's binding energies are tied to one measured line, so the functionals' agreement on their size shows little, and it's their changes between members that test them. The runs have a frozen core, and on our test molecules r²SCAN's 2p shifts of Al, Si, P and S were on average 6 to 7% larger than all-electron PySCF's, by up to 0.6 eV, and some metals' were off by as large a share or more. A small shift whose initial- and final-state parts nearly cancel can be off by a larger one. A member with unlike atoms of an element gives the sort that its note names. Unless the quantity names an element, that atom can be of another element from one member to the next, as the one that binds comes first. Outside metals each face has its own zero, its vacuum level, so a change of binding energy between faces includes that of their potentials, and spectra wouldn't show it as it stands. Members can differ in their site and coverage, and their own records have the known errors."], "members": [{"member": "β-Si₃N₄(0001) with 6.0 F and 6.0 NH per nm²", "note": "3d5/2 of Zr in C6H18N3Zr, bonded to 3 N, and to F of the surface; counted from free Zr(NMe2)4's Zr bonded to 4 N; its sort is unchecked against measurements", "r²SCAN": 0.81, "HSE06": 0.83, "PBEsol": 0.78}, {"member": "β-Si₃N₄(0001) with 6.0 OH and 6.0 NH per nm²", "note": "3d5/2 of Zr in C8H25N4Zr, bonded to 4 N, and to O of the surface; counted from free Zr(NMe2)4's Zr bonded to 4 N; its sort is unchecked against measurements", "r²SCAN": 1.11, "HSE06": 1.13, "PBEsol": 1.06}], "agreement": {"margin": 0.1, "all methods": {"on_each_member's_sign": {"agree": 2, "disagree": 0}, "on_each_pair's_order": {"agree": 1, "disagree": 0}}, "HSE06 against r²SCAN": {"on_each_member's_sign": {"agree": 2, "disagree": 0}, "on_each_pair's_order": {"agree": 1, "disagree": 0}, "mean_difference": 0.02, "mean_absolute_difference_as_percent_of_the_mean_size": 2.1, "mean_absolute_difference_in_changes_between_members_as_percent_of_their_mean_size": 0.0}, "PBEsol against r²SCAN": {"on_each_member's_sign": {"agree": 2, "disagree": 0}, "on_each_pair's_order": {"agree": 1, "disagree": 0}, "mean_difference": -0.04, "mean_absolute_difference_as_percent_of_the_mean_size": 4.2, "mean_absolute_difference_in_changes_between_members_as_percent_of_their_mean_size": 6.7}}}, {"quantity": "N 1s binding energy from the clean face's vacuum level, in eV", "methods_and_checks": ["Plane-wave PAW DFT in VASP 6.6.1, as the difference of total energies with and without a core hole, corrected on a surface for the hole's periodic images. Each functional takes the same structure, which r²SCAN+rVV10 in our DFT code relaxed, mostly from a learned potential's proposal. Each element's binding energies are tied to one measured line, so the functionals' agreement on their size shows little, and it's their changes between members that test them. The runs have a frozen core, and on our test molecules r²SCAN's 2p shifts of Al, Si, P and S were on average 6 to 7% larger than all-electron PySCF's, by up to 0.6 eV, and some metals' were off by as large a share or more. A small shift whose initial- and final-state parts nearly cancel can be off by a larger one. A member with unlike atoms of an element gives the sort that its note names. Unless the quantity names an element, that atom can be of another element from one member to the next, as the one that binds comes first. Outside metals each face has its own zero, its vacuum level, so a change of binding energy between faces includes that of their potentials, and spectra wouldn't show it as it stands. Members can differ in their site and coverage, and their own records have the known errors."], "members": [{"member": "β-Si₃N₄(0001) with 6.0 F and 6.0 NH per nm²", "note": "1s of N in C2H6N, bonded to 2 C, and to Si of the surface; its sort is unchecked against measurements", "r²SCAN": 403.8, "HSE06": 403.83, "PBEsol": 403.9}, {"member": "β-Si₃N₄(0001) with 6.0 OH and 6.0 NH per nm²", "note": "1s of N in C8H25N4Zr, bonded to H, 2 C and Zr; its sort is unchecked against measurements", "r²SCAN": 405.84, "HSE06": 405.95, "PBEsol": 405.87}], "agreement": {"margin": 0.1, "all methods": {"on_each_member's_sign": {"agree": 2, "disagree": 0}, "on_each_pair's_order": {"agree": 1, "disagree": 0}}, "HSE06 against r²SCAN": {"on_each_member's_sign": {"agree": 2, "disagree": 0}, "on_each_pair's_order": {"agree": 1, "disagree": 0}, "mean_difference": 0.07, "mean_absolute_difference_as_percent_of_the_mean_size": 0.0, "mean_absolute_difference_in_changes_between_members_as_percent_of_their_mean_size": 3.9}, "PBEsol against r²SCAN": {"on_each_member's_sign": {"agree": 2, "disagree": 0}, "on_each_pair's_order": {"agree": 1, "disagree": 0}, "mean_difference": 0.065, "mean_absolute_difference_as_percent_of_the_mean_size": 0.0, "mean_absolute_difference_in_changes_between_members_as_percent_of_their_mean_size": 3.4}}}, {"quantity": "shift from free Zr(NMe2)4's N bonded to 2 C and Zr, in eV", "methods_and_checks": ["Plane-wave PAW DFT in VASP 6.6.1, as the difference of total energies with and without a core hole, corrected on a surface for the hole's periodic images. Each functional takes the same structure, which r²SCAN+rVV10 in our DFT code relaxed, mostly from a learned potential's proposal. Each element's binding energies are tied to one measured line, so the functionals' agreement on their size shows little, and it's their changes between members that test them. The runs have a frozen core, and on our test molecules r²SCAN's 2p shifts of Al, Si, P and S were on average 6 to 7% larger than all-electron PySCF's, by up to 0.6 eV, and some metals' were off by as large a share or more. A small shift whose initial- and final-state parts nearly cancel can be off by a larger one. A member with unlike atoms of an element gives the sort that its note names. Unless the quantity names an element, that atom can be of another element from one member to the next, as the one that binds comes first. Outside metals each face has its own zero, its vacuum level, so a change of binding energy between faces includes that of their potentials, and spectra wouldn't show it as it stands. Members can differ in their site and coverage, and their own records have the known errors."], "members": [{"member": "β-Si₃N₄(0001) with 6.0 F and 6.0 NH per nm²", "note": "1s of N in C2H6N, bonded to 2 C, and to Si of the surface; counted from free Zr(NMe2)4's N bonded to 2 C and Zr; its sort is unchecked against measurements", "r²SCAN": 0.95, "HSE06": 0.96, "PBEsol": 0.89}, {"member": "β-Si₃N₄(0001) with 6.0 OH and 6.0 NH per nm²", "note": "1s of N in C8H25N4Zr, bonded to H, 2 C and Zr; counted from free Zr(NMe2)4's N bonded to 2 C and Zr; its sort is unchecked against measurements", "r²SCAN": 3.0, "HSE06": 3.08, "PBEsol": 2.86}], "agreement": {"margin": 0.1, "all methods": {"on_each_member's_sign": {"agree": 2, "disagree": 0}, "on_each_pair's_order": {"agree": 1, "disagree": 0}}, "HSE06 against r²SCAN": {"on_each_member's_sign": {"agree": 2, "disagree": 0}, "on_each_pair's_order": {"agree": 1, "disagree": 0}, "mean_difference": 0.045, "mean_absolute_difference_as_percent_of_the_mean_size": 2.3, "mean_absolute_difference_in_changes_between_members_as_percent_of_their_mean_size": 3.4}, "PBEsol against r²SCAN": {"on_each_member's_sign": {"agree": 2, "disagree": 0}, "on_each_pair's_order": {"agree": 1, "disagree": 0}, "mean_difference": -0.1, "mean_absolute_difference_as_percent_of_the_mean_size": 5.1, "mean_absolute_difference_in_changes_between_members_as_percent_of_their_mean_size": 3.9}}}, {"quantity": "C 1s binding energy from the clean face's vacuum level, in eV", "methods_and_checks": ["Plane-wave PAW DFT in VASP 6.6.1, as the difference of total energies with and without a core hole, corrected on a surface for the hole's periodic images. Each functional takes the same structure, which r²SCAN+rVV10 in our DFT code relaxed, mostly from a learned potential's proposal. Each element's binding energies are tied to one measured line, so the functionals' agreement on their size shows little, and it's their changes between members that test them. The runs have a frozen core, and on our test molecules r²SCAN's 2p shifts of Al, Si, P and S were on average 6 to 7% larger than all-electron PySCF's, by up to 0.6 eV, and some metals' were off by as large a share or more. A small shift whose initial- and final-state parts nearly cancel can be off by a larger one. A member with unlike atoms of an element gives the sort that its note names. Unless the quantity names an element, that atom can be of another element from one member to the next, as the one that binds comes first. Outside metals each face has its own zero, its vacuum level, so a change of binding energy between faces includes that of their potentials, and spectra wouldn't show it as it stands. Members can differ in their site and coverage, and their own records have the known errors."], "members": [{"member": "β-Si₃N₄(0001) with 6.0 F and 6.0 NH per nm²", "note": "1s of C in C2H6N, bonded to 3 H and N; its sort is unchecked against measurements", "r²SCAN": 290.81, "HSE06": 290.84, "PBEsol": 290.74}, {"member": "β-Si₃N₄(0001) with 6.0 OH and 6.0 NH per nm²", "note": "1s of C in C8H25N4Zr, bonded to 3 H and N; its sort is unchecked against measurements", "r²SCAN": 291.03, "HSE06": 291.05, "PBEsol": 290.98}], "agreement": {"margin": 0.1, "all methods": {"on_each_member's_sign": {"agree": 2, "disagree": 0}, "on_each_pair's_order": {"agree": 1, "disagree": 0}}, "HSE06 against r²SCAN": {"on_each_member's_sign": {"agree": 2, "disagree": 0}, "on_each_pair's_order": {"agree": 1, "disagree": 0}, "mean_difference": 0.025, "mean_absolute_difference_as_percent_of_the_mean_size": 0.0, "mean_absolute_difference_in_changes_between_members_as_percent_of_their_mean_size": 4.5}, "PBEsol against r²SCAN": {"on_each_member's_sign": {"agree": 2, "disagree": 0}, "on_each_pair's_order": {"agree": 1, "disagree": 0}, "mean_difference": -0.06, "mean_absolute_difference_as_percent_of_the_mean_size": 0.0, "mean_absolute_difference_in_changes_between_members_as_percent_of_their_mean_size": 9.1}}}, {"quantity": "shift from free Zr(NMe2)4's C bonded to 3 H and N, in eV", "methods_and_checks": ["Plane-wave PAW DFT in VASP 6.6.1, as the difference of total energies with and without a core hole, corrected on a surface for the hole's periodic images. Each functional takes the same structure, which r²SCAN+rVV10 in our DFT code relaxed, mostly from a learned potential's proposal. Each element's binding energies are tied to one measured line, so the functionals' agreement on their size shows little, and it's their changes between members that test them. The runs have a frozen core, and on our test molecules r²SCAN's 2p shifts of Al, Si, P and S were on average 6 to 7% larger than all-electron PySCF's, by up to 0.6 eV, and some metals' were off by as large a share or more. A small shift whose initial- and final-state parts nearly cancel can be off by a larger one. A member with unlike atoms of an element gives the sort that its note names. Unless the quantity names an element, that atom can be of another element from one member to the next, as the one that binds comes first. Outside metals each face has its own zero, its vacuum level, so a change of binding energy between faces includes that of their potentials, and spectra wouldn't show it as it stands. Members can differ in their site and coverage, and their own records have the known errors."], "members": [{"member": "β-Si₃N₄(0001) with 6.0 F and 6.0 NH per nm²", "note": "1s of C in C2H6N, bonded to 3 H and N; counted from free Zr(NMe2)4's C bonded to 3 H and N (the mean of 8 such atoms, at 290.89 eV in r²SCAN, which lie from 290.81 to 290.98); its sort is unchecked against measurements", "r²SCAN": -0.08, "HSE06": -0.07, "PBEsol": -0.12}, {"member": "β-Si₃N₄(0001) with 6.0 OH and 6.0 NH per nm²", "note": "1s of C in C8H25N4Zr, bonded to 3 H and N; counted from free Zr(NMe2)4's C bonded to 3 H and N (the mean of 8 such atoms, at 290.89 eV in r²SCAN, which lie from 290.81 to 290.98); its sort is unchecked against measurements", "r²SCAN": 0.13, "HSE06": 0.13, "PBEsol": 0.11}], "agreement": {"margin": 0.1, "all methods": {"on_each_member's_sign": {"agree": 1, "disagree": 0, "too_close_to_tell": 1}, "on_each_pair's_order": {"agree": 1, "disagree": 0}}, "HSE06 against r²SCAN": {"on_each_member's_sign": {"agree": 1, "disagree": 0, "too_close_to_tell": 1}, "on_each_pair's_order": {"agree": 1, "disagree": 0}, "mean_difference": 0.005, "mean_absolute_difference_as_percent_of_the_mean_size": 4.8, "mean_absolute_difference_in_changes_between_members_as_percent_of_their_mean_size": 4.8}, "PBEsol against r²SCAN": {"on_each_member's_sign": {"agree": 1, "disagree": 0, "too_close_to_tell": 1}, "on_each_pair's_order": {"agree": 1, "disagree": 0}, "mean_difference": -0.03, "mean_absolute_difference_as_percent_of_the_mean_size": 28.6, "mean_absolute_difference_in_changes_between_members_as_percent_of_their_mean_size": 9.5}}}]}